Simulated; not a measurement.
{"formula": "Mg4PtSn", "space_group": "C2/c", "property": "orbital make-up of the electronic states", "method": {"name": "r²SCAN, with Löwdin's projections of the states", "program": "our DFT code", "known_error": "In our tests on 61 crystals, our DFT code and VASP agreed within 0.05 eV on a centre and 1 point on a share nine times in ten, but another choice of orbitals often changes a share by 10 to 60% of itself, and typically moves a centre by 0.1 eV, or by 0.3 for an early metal's d and 0.7 for a metal's p."}, "notes": ["Our DFT code projects the states on free atoms' orbitals, made orthogonal by Löwdin's method, and our own script averages over energy, so counts and shares are approximate.", "A shell's centre is the mean energy of the middle 80% of its filled states, over all its element's atoms, and its marks are the means around their 10% and 90% points. Its count includes its share of the bonds, so a formally empty shell has one too.", "Energies are from the Fermi level, and states are counted down to −12 eV, or −17 for Sn 5s and Sn 5p. A shell may have gaps between its marks, so its centre is a mean and needn't be a level. Weight in a distant band can pull a mark far out, and the centre too.", "Densities of states are of both spins, and are converged to about 5%, except beside narrow peaks and in dips. Those at the Fermi level are averaged over about 0.1 eV, so beside a steep edge they take in its tail.", "These states are calculated without spin–orbit coupling, which would split Pt 5d and Sn 5p."], "caution": "Some of these results are doubtful; see the notes after them.", "values": {"filled_shells": {"Pt 5d": {"electrons_per_atom": 9.4, "centre_eV": -3.63, "lower_mark_eV": -4.9, "upper_mark_eV": -2.0}, "Sn 5s": {"electrons_per_atom": 1.8, "centre_eV": -7.49, "lower_mark_eV": -8.8, "upper_mark_eV": -3.2}, "Sn 5p": {"electrons_per_atom": 4.2, "centre_eV": -2.54, "lower_mark_eV": -4.8, "upper_mark_eV": -0.7}}, "states_at_the_fermi_level_per_eV_per_atom": 0.33, "mean_states_per_eV_per_atom_in_ranges_from_the_fermi_level": {"−1.5 to 0 eV": 0.34, "−0.3 to 0 eV": 0.33, "0 to 0.3 eV": 0.33, "0 to 1.5 eV": 0.31}, "shares_at_the_fermi_level_percent": {"Sn 5p": 24, "Pt 5d": 6, "Sn 5s": 2, "the rest": 69}, "states_at_the_fermi_level_per_eV_per_atom_of_its_element": {"Pt 5d": 0.11, "Sn 5s": 0.042, "Sn 5p": 0.46}}, "structure": {"cell": {"a": 7.958, "b": 12.558, "c": 5.534, "beta": 108.27}, "sites": [["Mg", "8f", 0.1082, 0.1693, 0.0473], ["Mg", "8f", 0.2149, 0.4273, 0.3682], ["Pt", "4e", 0, 0.0031, 0.25], ["Sn", "4e", 0, 0.6316, 0.25]], "relaxed_in": "r²SCAN", "starting_structure": "a calculated one from the Alexandria database"}, "ground_state": {"method": "r²SCAN", "program": "our DFT code", "energy_above_hull_meV_per_atom": 67, "magnetic_order": "none"}, "notes_on_the_results": {"notes": ["Within 1.5 eV of the Fermi level the density of states, per eV and atom and averaged over about 0.1 eV, is highest (0.45) at the lower end of that range. Within 1.5 eV of the Fermi level it is lowest (0.23) at −0.95 eV.", "The rest of the states lies in shells that aren't named, such as most elements' outer s, or in no orbital, as between the atoms. At the Fermi level it is so large that the named shells are a poor description. Most metals' empty p shells aren't projected on, so their neighbours' counts and shares take in part of that weight."]}, "run_times": {"this_property": ["Our DFT code, r²SCAN single point with density of states (12 atoms, 252 k-points, 1,300-point k-mesh for the density of states): 39 s on 16 vCPUs (AMD EPYC)."]}}